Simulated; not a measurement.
{"formula": "LiTa3O8", "space_group": "C2/c", "property": "phonon spectrum", "method": {"name": "harmonic phonons by finite displacements in r²SCAN", "program": "The DFT code for the forces and phonopy 4.13 for the dynamical matrices, with our own scripts for the force constants, their interpolation and the sums", "known_error": "In our tests of r²SCAN on insulators without moments, the highest optical frequency at Γ, without any longitudinal shift, was typically 1.3% from the measured one (91 crystals) and the entropy at 298 K 1.2% (62), with nine in ten within about 6 and 4%, but one soft polar mode was 30% too low. Those tests had phonopy's usual interpolation, and not this one, which hasn't been tested against measurement. It's least sure for the softest sound waves, which it can make too stiff or too soft, and so for the displacements, above all in layers, chains or molecules."}, "notes": ["The force constants are from frozen waves at 6 distinct wavevectors, on a superlattice that is at least 10 Å across.", "The LO–TO splitting is from Born charges and ε∞ found by perturbation theory with r²SCAN.", "The sums over the modes are given whether or not the crystal survives to each temperature, and leave out anharmonicity and thermal expansion.", "An instability between the calculated wavevectors could be missed, as could a weak one to a uniform strain.", "The Debye temperature is that of a Debye spectrum with the same mean frequency, and can lie far from the usual one, which rests on the sound waves.", "Wavevectors q are in the reciprocal axes of the conventional cell.", "The values leave out spin–orbit coupling.", "The remaining notes are on the crystal's structure and ground state.", "In a wide-gap oxide of Ti, V, Nb, Ta, Mo or W, the gap in r²SCAN is typically 0 to 15% below the measured edge of absorption, by our tests."], "caution": "The crystal's structure or ground state is in some doubt; see the notes after the results.", "structure": {"cell": {"a": 9.429, "b": 11.564, "c": 5.044, "beta": 90.94}, "sites": [["Li", "4e", 0, 0.1572, 0.25], ["Ta", "4e", 0, 0.6692, 0.25], ["Ta", "8f", 0.2406, 0.0868, 0.7463], ["O", "8f", 0.1167, 0.197, 0.6048], ["O", "8f", 0.1165, 0.3219, 0.0754], ["O", "8f", 0.1325, 0.4366, 0.5818], ["O", "8f", 0.1461, 0.0491, 0.064]], "relaxed_in": "r²SCAN", "starting_structure": "a calculated one from the Materials Project"}, "values": {"has_imaginary_modes": false, "highest_frequency_cm-1": 919, "optical_frequencies_at_gamma_cm-1": [63, 76, 100, 101, 129, 132, 132, 140, 166, 168, 176, 177, 177, 181, 193, 193, 199, 204, 217, 226, 249, 250, 253, 260, 261, 283, 286, 289, 295, 303, 304, 327, 329, 336, 341, 355, 376, 383, 390, 400, 417, 423, 423, 424, 433, 443, 444, 459, 466, 479, 491, 529, 532, 562, 567, 580, 594, 612, 626, 635, 643, 651, 680, 693, 832, 839, 858, 895, 913], "frequencies_at_zone_boundary_cm-1": {"q = (1/2, 1/2, 0)": [48, 50, 55, 74, 94, 99, 117, 121, 130, 131, 143, 146, 163, 165, 177, 182, 184, 190, 204, 204, 211, 241, 241, 247, 249, 256, 261, 263, 267, 283, 289, 303, 318, 319, 326, 336, 338, 354, 356, 377, 382, 395, 405, 410, 416, 417, 434, 439, 446, 459, 464, 475, 481, 516, 519, 528, 560, 574, 588, 614, 622, 627, 651, 672, 677, 678, 816, 822, 861, 861, 906, 912], "q = (1, 0, 0)": [55, 55, 87, 91, 97, 98, 115, 123, 129, 136, 141, 152, 166, 174, 177, 179, 182, 186, 204, 205, 224, 225, 235, 245, 249, 263, 268, 269, 277, 277, 282, 284, 310, 312, 323, 338, 348, 363, 374, 380, 384, 391, 393, 399, 414, 418, 431, 449, 451, 454, 463, 484, 495, 501, 527, 557, 559, 580, 583, 619, 625, 641, 659, 663, 670, 676, 786, 842, 852, 869, 911, 914], "q = (1, 0, 1/2)": [63, 63, 80, 80, 99, 99, 124, 124, 139, 139, 150, 150, 166, 166, 179, 179, 182, 182, 218, 218, 235, 235, 247, 247, 253, 253, 262, 262, 275, 275, 302, 302, 318, 318, 335, 335, 339, 339, 366, 366, 390, 390, 405, 405, 409, 409, 430, 430, 449, 449, 468, 468, 491, 491, 522, 522, 562, 562, 598, 598, 620, 620, 645, 645, 690, 690, 824, 824, 848, 848, 907, 907], "q = (1/2, 1/2, 1/2)": [64, 70, 79, 84, 91, 94, 110, 123, 126, 137, 144, 153, 165, 171, 174, 176, 186, 195, 208, 213, 217, 233, 241, 243, 255, 258, 263, 275, 283, 285, 296, 304, 310, 313, 333, 337, 346, 349, 366, 371, 383, 396, 402, 406, 412, 415, 425, 434, 448, 458, 460, 478, 489, 495, 505, 518, 552, 557, 602, 605, 620, 624, 639, 656, 680, 683, 798, 846, 850, 854, 895, 911], "q = (0, 0, 1/2)": [70, 70, 81, 81, 87, 87, 107, 107, 126, 126, 147, 147, 163, 163, 179, 179, 192, 192, 213, 213, 223, 223, 243, 243, 260, 260, 270, 270, 284, 284, 297, 297, 323, 323, 326, 326, 349, 349, 370, 370, 386, 386, 403, 403, 416, 416, 446, 446, 450, 450, 473, 473, 487, 487, 503, 503, 550, 550, 595, 595, 625, 625, 654, 654, 675, 675, 827, 827, 853, 853, 901, 901]}, "dispersion_cm-1": {"(ζ, 0, 0)": {"ζ = 0": [0, 0, 0, 63, 76, 100, 101, 129, 132, 132, 143, 166, 170, 176, 177, 177, 181, 193, 194, 199, 204, 224, 241, 249, 253, 253, 261, 283, 286, 289, 295, 296, 303, 320, 329, 333, 341, 347, 355, 376, 383, 390, 400, 417, 423, 424, 428, 433, 443, 451, 459, 467, 479, 523, 529, 532, 562, 572, 580, 612, 626, 635, 643, 651, 680, 693, 832, 839, 852, 858, 895, 913], "ζ = 1/2*": [48, 50, 68, 69, 90, 104, 106, 120, 129, 131, 140, 153, 164, 169, 174, 175, 185, 194, 204, 210, 211, 239, 241, 242, 246, 261, 261, 268, 273, 278, 294, 296, 315, 321, 329, 330, 350, 354, 360, 380, 382, 384, 405, 405, 416, 418, 433, 444, 448, 455, 467, 471, 488, 517, 522, 526, 558, 576, 586, 612, 628, 640, 647, 664, 672, 684, 812, 841, 845, 863, 903, 915], "ζ = 1": [55, 55, 87, 91, 97, 98, 115, 123, 129, 136, 141, 152, 166, 174, 177, 179, 182, 186, 204, 205, 224, 225, 235, 245, 249, 263, 268, 269, 277, 277, 282, 284, 310, 312, 323, 338, 348, 363, 374, 380, 384, 391, 393, 399, 414, 418, 431, 449, 451, 454, 463, 484, 495, 501, 527, 557, 559, 580, 583, 619, 625, 641, 659, 663, 670, 676, 786, 842, 852, 869, 911, 914]}, "(0, ζ, 0)": {"ζ = 0": [0, 0, 0, 63, 76, 100, 101, 132, 132, 132, 140, 168, 172, 176, 177, 181, 181, 193, 193, 204, 217, 226, 232, 249, 250, 256, 260, 261, 283, 286, 289, 295, 304, 327, 329, 336, 341, 344, 373, 376, 383, 395, 400, 417, 423, 424, 429, 433, 443, 444, 467, 479, 491, 506, 529, 562, 567, 568, 580, 594, 613, 626, 643, 651, 680, 693, 782, 832, 858, 869, 908, 913], "ζ = 1/2*": [37, 42, 66, 71, 86, 101, 103, 130, 132, 135, 138, 164, 167, 171, 177, 183, 184, 187, 202, 207, 220, 227, 227, 248, 251, 258, 264, 267, 275, 282, 290, 292, 307, 318, 328, 337, 343, 349, 374, 381, 382, 390, 404, 408, 416, 424, 426, 439, 442, 453, 472, 479, 497, 501, 527, 555, 558, 578, 581, 614, 615, 632, 645, 654, 679, 685, 784, 836, 855, 869, 910, 913], "ζ = 1": [55, 55, 87, 91, 97, 98, 115, 123, 129, 136, 141, 152, 166, 174, 177, 179, 182, 186, 204, 205, 224, 225, 235, 245, 249, 263, 268, 269, 277, 277, 282, 284, 310, 312, 323, 338, 348, 363, 374, 380, 384, 391, 393, 399, 414, 418, 431, 449, 451, 454, 463, 484, 495, 501, 527, 557, 559, 580, 583, 619, 625, 641, 659, 663, 670, 676, 786, 842, 852, 869, 911, 914]}, "(0, 0, ζ)": {"ζ = 0": [0, 0, 0, 63, 76, 100, 101, 129, 132, 132, 140, 166, 171, 176, 177, 177, 181, 193, 197, 199, 204, 219, 227, 249, 253, 257, 261, 283, 286, 289, 295, 295, 303, 324, 327, 329, 341, 355, 376, 383, 390, 400, 416, 417, 423, 424, 433, 434, 443, 450, 459, 467, 479, 491, 529, 532, 562, 580, 582, 612, 626, 635, 643, 651, 680, 693, 821, 832, 839, 865, 895, 913], "ζ = 1/4*": [47, 49, 70, 80, 86, 88, 111, 115, 117, 139, 140, 148, 159, 168, 178, 188, 189, 196, 202, 209, 213, 221, 237, 252, 256, 259, 267, 276, 277, 287, 294, 305, 312, 321, 325, 328, 355, 361, 374, 375, 383, 399, 403, 405, 412, 416, 437, 441, 454, 462, 463, 479, 485, 487, 507, 515, 556, 575, 590, 593, 626, 635, 638, 651, 673, 689, 823, 829, 847, 857, 894, 913], "ζ = 1/2": [70, 70, 81, 81, 87, 87, 107, 107, 126, 126, 147, 147, 163, 163, 179, 179, 192, 192, 213, 213, 223, 223, 243, 243, 260, 260, 270, 270, 284, 284, 297, 297, 323, 323, 326, 326, 349, 349, 370, 370, 386, 386, 403, 403, 416, 416, 446, 446, 450, 450, 473, 473, 487, 487, 503, 503, 550, 550, 595, 595, 625, 625, 654, 654, 675, 675, 827, 827, 853, 853, 901, 901]}}, "density_of_states": {"bin_width_cm-1": 50, "percent_of_modes": [1, 7, 8, 9, 8, 11, 8, 7, 9, 6, 3, 4, 5, 4, 0, 0, 3, 2, 2]}, "mean_frequency_cm-1": 377, "mean_frequency_by_element_cm-1": {"Li": 270, "Ta": 177, "O": 466}, "debye_temperature_of_the_mean_frequency_K": 724, "widest_gap_cm-1": 87, "branch_groups": [{"branches": 66, "range_cm-1": [0, 695], "kinetic_energy_percent": {"O": 64, "Ta": 27}}, {"branches": 4, "range_cm-1": [782, 877], "kinetic_energy_percent": {"O": 97}}, {"branches": 2, "range_cm-1": [893, 919], "kinetic_energy_percent": {"O": 97}}], "zero_point_energy_meV_per_atom": 70.1, "vibrational_free_energy_meV_per_atom": {"50 K": 70, "100 K": 68, "200 K": 60, "298 K": 44, "600 K": -40, "1000 K": -206}, "vibrational_entropy_J_per_K_mol_atoms": {"50 K": 1.3, "100 K": 4.6, "200 K": 12.2, "298 K": 18.8, "600 K": 33.6, "1000 K": 45.6}, "isochoric_heat_capacity_J_per_K_mol_atoms": {"50 K": 2.7, "100 K": 7.4, "200 K": 14.7, "298 K": 18.6, "600 K": 22.9, "1000 K": 24.2}, "isochoric_specific_heat_at_298_K_J_per_g_K": 0.33, "mean_on_site_force_constant_N_per_m": {"Li": 33, "Ta": 526, "O": 244}, "rms_displacement_along_one_axis_at_298_K_Å": {"Li": 0.145, "Ta": 0.061, "O": 0.077}, "rms_displacement_along_one_axis_at_0_K_Å": {"Li": 0.099, "Ta": 0.028, "O": 0.054}, "rms_displacement_by_axis_at_298_K_Å": {"Li": {"a": 0.138, "b": 0.174, "c": 0.12}, "Ta": {"a": 0.062, "b": 0.062, "c": 0.061}, "O": {"a": 0.078, "b": 0.078, "c": 0.074}}}, "ground_state": {"method": "r²SCAN", "program": "dft", "energy_above_hull_meV_per_atom": 0, "magnetic_order": "none"}, "notes_on_the_results": {"notes": ["For the interpolation, each force constant, apart from the dipoles' part, which is summed by Ewald's method, is shared among its pair's periodic images, with weights that fall as the seventh power of their distance, and the shares are then adjusted to meet Born and Huang's conditions of rotational invariance and zero stress. That leaves the modes at the superlattice's own wavevectors as they were calculated.", "The optical frequencies at Γ are without the shift of the longitudinal modes, which takes none above the highest.", "The zone's boundary is listed only where a wave doubles the cell. The softest mode there has 85% of its kinetic energy on Ta and 14% on O.", "The dispersion's lines are in the reciprocal axes of the conventional cell, and run from Γ up to the wave that doubles the primitive cell. A point with * is interpolated, which is least sure for the lowest branches, and can make a real mode imaginary, or an imaginary one real. At ζ = 0 the longitudinal modes have their shift for that direction.", "The remaining notes are on the crystal's structure and ground state.", "Learned potentials relaxed some other structures of this formula and put them higher, and DFT didn't calculate them, so one may still be lower."]}, "run_times": {"this_property": ["r²SCAN single point (24 atoms, 48 k-points): 10 s on 4 vCPUs (AMD EPYC).", "r²SCAN single point, 167 runs: from 7 s (24 atoms, 48 k-points) to 50 s (48 atoms, 24 k-points) on 16 vCPUs, summing to 57 min.", "r²SCAN DFPT permittivity and Born charges with their ground state (24 atoms, 36 k-points, 288-point k-mesh for the field's response in a reduced basis): 3.0 min on 16 vCPUs (AMD EPYC).", "phonopy, phonon spectrum and thermal properties from given force constants (24 atoms): 24 s on 4 vCPUs (Intel Xeon).", "phonopy, phonon spectrum and thermal properties from given force constants (24 atoms): 90 s on 1 vCPU (Intel Xeon).", "phonopy, phonon density of states from given force constants (24 atoms): 20 s on 1 vCPU (Intel Xeon).", "phonopy, phonon dispersion from given force constants (24 atoms): 1 s on 1 vCPU (Intel Xeon).", "Together these used 16 vCPU-hours."]}}